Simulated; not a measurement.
{"formula": "Ca2ZnSi", "space_group": "Amm2", "property": "relaxed structure and formation energy", "method": {"name": "r²SCAN", "program": "dft", "known_error": "On alloys and other crystals with few anions or none in our tests, it missed measured formation enthalpies by 0.05 eV per atom and volumes by 1.5% on average. Its competing phases and elements may have used any of our builds. Put on one zero, their energies agreed within 0.13 meV per atom in nine of ten, but about one magnetic run in fifty ended in another state."}, "notes": ["A learned potential took the relaxation's first steps, and DFT finished it. No distortion of lower symmetry was looked for, except any that an order of spins or orbitals brings, so the crystal may be unstable against one.", "The hull is built from a list of measured and predicted phases of these elements, in the same method. Most of those were relaxed by a learned potential and then loosely by DFT, which in a few left the potential's cell as it was.", "The states at the Fermi level are averaged over about 0.1 eV.", "A label such as Ca1 counts that element's sites, in the structure's order.", "The formation energy is relative to fcc Ca, hcp Zn and diamond Si."], "caution": "Some of these results are doubtful; see the notes after them.", "values": {"formation_energy_eV_per_atom": -0.433, "energy_above_hull_meV_per_atom": 51, "cohesive_energy_eV_per_atom": 3.01, "band_gap_eV": 0.0, "states_at_fermi_level_per_eV_per_atom": 0.4, "unenhanced_sommerfeld_coefficient_mJ_per_K2_per_mol_of_atoms": 0.94, "density_g_per_cm3": 2.86, "volume_Å3_per_atom": 25.19, "magnetic_order": "none", "dimensions_of_bonding": 3, "is_polar": true, "nearest_neighbours_Å": {"Zn–Si": 2.47, "Ca–Zn": 3.08, "Ca–Si": 3.15}, "neighbours": {"Ca1": "3 Zn (2 at 3.08 and 1 at 3.31 Å), 4 Si at 3.15 Å and 6 Ca (2 at 3.73 and 4 at 3.86 Å)", "Ca2": "3 Si (2 at 3.15 and 1 at 3.20 Å), 4 Zn at 3.18 Å and 6 Ca (2 at 3.73 and 4 at 3.86 Å)", "Zn": "2 Si at 2.47 Å (116° apart) and 7 Ca (2 at 3.08, 4 at 3.18 and 1 at 3.31 Å)", "Si": "2 Zn at 2.47 Å (116° apart) and 7 Ca (6 at 3.15 and 1 at 3.20 Å)"}, "lowest_mixture_of_other_formulas": [{"formula": "Ca2Si", "space_group": "Pnma", "share_of_atoms": 0.5, "formation_energy_eV_per_atom": -0.544, "structure_is_from": "the Materials Project"}, {"formula": "CaZn2", "space_group": "Imma", "share_of_atoms": 0.25, "formation_energy_eV_per_atom": -0.318, "structure_is_from": "the Materials Project"}, {"formula": "CaZnSi", "space_group": "P6_3/mmc", "share_of_atoms": 0.25, "formation_energy_eV_per_atom": -0.53, "structure_is_from": "the Materials Project"}], "energy_above_that_mixture_meV_per_atom": 51}, "structure": {"cell": {"a": 4.192, "b": 4.409, "c": 10.903}, "sites": [["Ca", "2a", 0, 0, 0], ["Ca", "2b", 0.5, 0, 0.2825], ["Zn", "2a", 0, 0, 0.6968], ["Si", "2b", 0.5, 0, 0.5761]], "relaxed_in": "r²SCAN", "before_relaxation": {"source": "a calculated one from the Open Quantum Materials Database", "space_group": "Amm2", "cell": {"a": 4.185, "b": 4.351, "c": 11.025}, "sites": [["Ca", "2a", 0, 0, 0], ["Ca", "2b", 0.5, 0, 0.2865], ["Zn", "2a", 0, 0, 0.7015], ["Si", "2b", 0.5, 0, 0.5767]]}}, "notes_on_the_results": {"notes": ["Another structure of this formula, one from Alexandria in space group P2_1/m, lies 24 meV per atom below the crystal. That structure has a formation energy of −0.457 eV per atom and 24.7 Å³ per atom, and is listed with 8 atoms in its primitive cell. On its own mesh of k-points, that structure's gap is zero in r²SCAN.", "No lower state came from starting with parallel or opposed spins."]}, "run_times": {"relaxation_and_ground_state": ["The learned potential PET-MAD, first guess at the structure, which DFT may not use (4 atoms): 12 s on 4 vCPUs (AMD EPYC).", "r²SCAN single point, 8 runs: from 6 s (4 atoms, 336 k-points, light settings) to 25 s (8 atoms, 168 k-points, spin-polarised, light settings) on 4 vCPUs (Intel Xeon), summing to 1.9 min.", "r²SCAN single point, 2 runs (8 atoms, 192 k-points, spin-polarised, light settings): 15 to 16 s each on 16 vCPUs (Intel Xeon).", "r²SCAN relaxation (4 atoms, 420 k-points, 5 steps): 13 s on 4 vCPUs (Intel Xeon).", "r²SCAN relaxation (4 atoms, 2,048 k-points, 5 steps): 19 s on 16 vCPUs (Intel Xeon).", "r²SCAN single point with band energies (4 atoms, 480 k-points, bands at 347 k-points): 15 s on 4 vCPUs (Intel Xeon).", "Together these used 24 vCPU-minutes."]}}